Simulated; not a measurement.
{"formula": "CsK2AsS4", "space_group": "I-42m", "property": "band gap", "method": {"name": "HSE06, without phonons or spin–orbit coupling, but for the values that name the coupling", "program": "dft", "known_error": "In our tests on 150 semiconductors to which it gave 1 to 4 eV, HSE06 missed the measured gap by 0.3 eV on average, and was up to about 1 eV too narrow in ionic ones."}, "notes": ["Coordinates of k are in the reciprocal axes of the conventional cell."], "values": {"band_gap_eV": 3.31, "gap_type": "direct", "valence_top_at": "zone-boundary point k = (0, 0, 1)", "conduction_bottom_at": "zone-boundary point k = (0, 0, 1)", "least_direct_gap_eV": 3.31, "band_gap_with_spin_orbit_eV": 3.29}, "structure": {"cell": {"a": 7.789, "c": 8.631}, "sites": [["Cs", "2a", 0, 0, 0], ["K", "4d", 0, 0.5, 0.25], ["As", "2b", 0, 0, 0.5], ["S", "8i", 0.1648, 0.1648, 0.3616]], "relaxed_in": "r²SCAN+rVV10", "starting_structure": "a calculated one from the Alexandria database"}, "ground_state": {"method": "r²SCAN+rVV10", "program": "dft", "energy_above_hull_meV_per_atom": 69, "band_gap_eV": 2.45, "magnetic_order": "none"}, "notes_on_the_results": {"notes": ["The gap with spin–orbit coupling is HSE06's, less the 0.02 eV that the coupling takes from the gap in r²SCAN on this structure."]}, "run_times": {"this_property": ["HSE06 single point (8 atoms, 32 k-points): 16 s on 16 vCPUs (Intel Xeon).", "r²SCAN single point, 2 runs (8 atoms): 7 s (32 k-points) and 19 s (192 k-points) on 4 vCPUs (Intel Xeon).", "r²SCAN single point with band energies, 2 runs (8 atoms, 32 k-points): 11 s (bands at 3 k-points) and 30 s (bands at 37 k-points) on 4 vCPUs (Intel Xeon).", "r²SCAN+SOC single point with band energies (8 atoms, 32 k-points, with a search for the band edges over many further k-points): 21 s on 16 vCPUs (Intel Xeon).", "Together these used 14 vCPU-minutes.", "Of these, the runs added for a study of the band edges with spin–orbit coupling (methods run: r²SCAN, r²SCAN+SOC) used 10 vCPU-minutes.", "A calculation may also rest on runs that weren't added for it."]}}